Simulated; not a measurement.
{"formula": "Mg(VO)2(PO4)2", "space_group": "P2_1/c", "property": "dielectric response", "method": {"name": "r²SCAN+U (U = 1 eV on V) finite displacements for the vibrations and the Born charges, by forces and Berry phases, and HSE06 perturbation theory for the electronic permittivity, at 0 K, in its magnetic order", "program": "dft", "known_error": "In our tests of this method on magnetic insulators in which HSE06 gave a value, most of them with a U, the electronic permittivity was typically 5% from the measured one (12 crystals, whose mean errors reached 10%), and the static one typically 7% (15, many measured at room temperature, whose mean errors reached 21%)."}, "notes": ["Perturbation theory here doesn't take r²SCAN with spin, so the electronic permittivity is HSE06's, on the same structure.", "The indices and the reflectance, at normal incidence, hold well below the gap and above the vibrations, and the polarisability is by Clausius and Mossotti's relation. A single permittivity is a mean over directions, and the single index and the reflectance follow from the mean electronic permittivity. The principal indices are listed lowest first, and the birefringence is their spread.", "Tensors have x along a and y in the plane of a and b, and a Born tensor is that of the atom at its site's listed position, with a row for each direction of the field. An element's sites are numbered in the structure's order.", "The listed frequencies are harmonic, at Γ and transverse, with each degenerate set given once. Stability away from Γ wasn't calculated.", "The remaining notes are on the crystal's structure and ground state.", "r²SCAN+U can choose the wrong magnetic order, or give one to a crystal that really has none.", "A U can give moments to a compound with one d electron that really has none, as it does the metal SrVO₃, and VO₂, whose ions really pair."], "structure": {"cell": {"a": 6.326, "b": 7.325, "c": 7.367, "beta": 90.28}, "sites": [["Mg", "2a", 0, 0, 0], ["V", "4e", 0.2588, 0.2197, 0.6702], ["P", "4e", 0.2503, 0.6211, 0.8741], ["O", "4e", 0.0582, 0.7489, 0.382], ["O", "4e", 0.2208, 0.0051, 0.2073], ["O", "4e", 0.2318, 0.1621, 0.8857], ["O", "4e", 0.2621, 0.508, 0.0471], ["O", "4e", 0.4438, 0.744, 0.8542]], "relaxed_in": "r²SCAN+U (U = 1 eV on V)", "starting_structure": "a guess, made by putting other elements into another crystal's structure, and relaxing or resizing it with learned potentials"}, "values": {"static_permittivity": 8.66, "electronic_permittivity": 3.37, "ionic_permittivity": 5.29, "refractive_index": 1.84, "principal_refractive_indices": [1.75, 1.822, 1.932], "birefringence": 0.181, "reflectance_below_the_gap": 0.087, "electronic_polarisability_Å3_per_formula_unit": 18.0, "static_permittivity_tensor": [[9.12, 0, -1.54], [0, 6.62, 0], [-1.54, 0, 10.2]], "electronic_permittivity_tensor": [[3.4, 0, -0.16], [0, 3.06, 0], [-0.16, 0, 3.65]], "born_charges_e": [{"site": "Mg", "mean": 2.37, "tensor": [[2.16, 0.24, 0.02], [0.24, 2.42, 0.39], [-0.41, -0.45, 2.51]]}, {"site": "V", "mean": 4.38, "tensor": [[4.33, -0.02, -0.53], [-0.26, 3.4, 0.51], [-0.39, 0.5, 5.41]]}, {"site": "P", "mean": 4.37, "tensor": [[4.87, 0.22, -0.13], [0.05, 4.16, -0.04], [-0.03, -0.21, 4.07]]}, {"site": "O1", "mean": -2.08, "tensor": [[-3.24, -0.76, -0.08], [-0.67, -1.77, 0.2], [0.08, 0.11, -1.25]]}, {"site": "O2", "mean": -1.93, "tensor": [[-1.22, -0.04, -0.21], [-0.02, -2.46, 0.71], [-0.22, 0.99, -2.1]]}, {"site": "O3", "mean": -1.95, "tensor": [[-1.02, -0.19, 0.57], [-0.1, -0.9, -0.27], [0.44, 0.34, -3.92]]}, {"site": "O4", "mean": -1.96, "tensor": [[-1.09, -0.05, 0.04], [-0.02, -2.35, 1.14], [-0.03, 1.48, -2.44]]}, {"site": "O5", "mean": -2.01, "tensor": [[-3.71, -0.75, 0.32], [-0.67, -1.29, 0.09], [0.36, 0.19, -1.02]]}], "infrared_active_frequencies_cm-1": [110, 145, 168, 191, 203, 204, 216, 216, 235, 254, 255, 281, 288, 301, 311, 317, 331, 351, 365, 376, 379, 392, 409, 415, 424, 433, 446, 467, 485, 562, 585, 611, 621, 633, 634, 811, 917, 982, 982, 1005, 1006, 1045, 1053, 1144, 1157], "permittivity_that_each_adds": [0.0, 0.03, 0.02, 0.0, 0.0, 0.06, 0.66, 0.01, 0.21, 0.01, 0.11, 0.08, 0.03, 0.0, 0.08, 0.19, 0.04, 0.34, 0.05, 0.07, 0.6, 0.12, 0.06, 0.13, 0.55, 0.36, 0.0, 0.07, 0.05, 0.0, 0.01, 0.03, 0.0, 0.01, 0.03, 0.52, 0.0, 0.13, 0.15, 0.26, 0.02, 0.01, 0.08, 0.07, 0.03], "other_optical_frequencies_cm-1": [109, 125, 151, 157, 164, 194, 200, 211, 216, 250, 255, 269, 270, 271, 307, 327, 337, 343, 362, 367, 400, 414, 417, 426, 462, 479, 563, 565, 615, 626, 631, 653, 812, 914, 975, 998, 1020, 1022, 1038, 1058, 1065, 1112], "highest_polar_longitudinal_frequency_cm-1": 1214}, "ground_state": {"method": "r²SCAN+U", "program": "dft", "energy_above_hull_meV_per_atom": 0, "magnetic_order": "antiferromagnetic"}, "notes_on_the_results": {"notes": ["Of the 5.29 that the ions add to the mean permittivity, 0.66 comes from the vibration at 216 cm⁻¹ (kinetic energy 69% O and 24% Mg), 0.60 from that at 379 cm⁻¹ (56% O, 21% Mg and 20% V) and 0.55 from that at 424 cm⁻¹ (73% O and 23% V). The polar vibrations' mean frequency, weighted by what each adds and taken over inverse squares, is 350 cm⁻¹.", "The lowest optical vibration's kinetic energy is 93% O, and the highest one's 65% O and 34% P.", "The structure's symmetry forbids piezoelectricity.", "For comparison, the crystal was relaxed again and calculated wholly in PBEsol, with a U of 2.4 eV on V. Its volume there is 0.1% larger. Its gap on the k-mesh is then 1.72 eV. That gives a mean electronic permittivity of 3.93 and a static one of 9.70, with the lowest vibration at 98 cm⁻¹. That relaxation, and any run in PBEsol with phonons or Berry phases, count in this record's times, but not in its values."]}, "run_times": {"this_property": ["r²SCAN+U finite-difference Γ-point phonons with their ground state (30 atoms, 48 k-points, spin-polarised): 56 min on 16 vCPUs (Intel Xeon).", "r²SCAN+U single point with Berry-phase polarisation, 46 runs (30 atoms, 80 k-points, spin-polarised): 33 s to 1.9 min each on 16 vCPUs, summing to 44 min.", "HSE06 single point (30 atoms, 16 k-points, spin-polarised): 9.0 min on 16 vCPUs (Intel Xeon).", "HSE06 DFPT permittivity and Born charges with their ground state (30 atoms, 16 k-points, further k-points of its own for the field's response, spin-polarised): 12 min on 32 vCPUs (Intel Xeon).", "PBEsol+U single point, 2 runs (30 atoms, 36 k-points, spin-polarised): 28 to 57 s each on 4 vCPUs (Intel Xeon).", "PBEsol+U single point (30 atoms, 108 k-points, spin-polarised): 29 s on 16 vCPUs (AMD EPYC).", "PBEsol+U search for the lowest filling of the orbitals (30 atoms, 8 k-points, spin-polarised, light settings): 32 s on 4 vCPUs (Intel Xeon).", "PBEsol+U relaxation (30 atoms, 36 k-points, spin-polarised, 6 steps): 23 s on 16 vCPUs (AMD EPYC).", "PBEsol+U single point with band energies, 3 runs (30 atoms, 108 k-points, spin-polarised): from 40 s (bands at 51 k-points) to 59 s (bands at 15 k-points) on 16 vCPUs, summing to 2.6 min.", "PBEsol+U DFPT Γ-point phonons, permittivity and Born charges with their ground state (30 atoms, 48 k-points, further k-points of its own for the field's response, spin-polarised): 9.7 min on 16 vCPUs (Intel Xeon).", "Together these used 39 vCPU-hours."]}}